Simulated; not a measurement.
{"formula": "Ba2CaPt4Bi3", "space_group": "P-4m2", "property": "Bader charges", "method": {"name": "r²SCAN+rVV10, with Bader's analysis of the density", "program": "our DFT code", "known_error": "In our tests on over 100 crystals, our DFT code's and VASP's mean charges of an element differed by 0.01 e in the median, and by about 0.3 e at most, in perchlorates, where our DFT code's match a calculation with all the electrons."}, "notes": ["Sites are numbered by element in the order of the structure's list, and are given only where an element's atoms differ by 0.05 e or more.", "A Bader charge is not an oxidation state: in a salt it's usually smaller, and in an alloy it also counts how the atoms share the space.", "Our own script averages the atoms' charges, and gives any maximum of the density on a bond between two like atoms of a non-metal or metalloid to those atoms.", "Electrons between the atoms, as in an electride, count as an atom's unless the density has a maximum there.", "The values leave out spin–orbit coupling."], "structure": {"cell": {"a": 4.838, "c": 11.163}, "sites": [["Ba", "2g", 0, 0.5, 0.2679], ["Ca", "1a", 0, 0, 0], ["Pt", "1c", 0.5, 0.5, 0.5], ["Pt", "1d", 0, 0, 0.5], ["Pt", "2g", 0, 0.5, 0.8655], ["Bi", "1b", 0.5, 0.5, 0], ["Bi", "2g", 0, 0.5, 0.6208]], "relaxed_in": "r²SCAN+rVV10", "starting_structure": "a calculated one from the Alexandria database"}, "values": {"mean_charges_e": {"Ba": 1.29, "Ca": 1.34, "Pt": -1.12, "Bi": 0.18}, "charges_of_unlike_sites_e": {"Pt1": -0.87, "Pt2": -0.89, "Pt3": -1.35, "Bi1": -0.1, "Bi2": 0.32}, "mean_basin_volumes_Å3": {"Ba": 27.1, "Ca": 14.0, "Pt": 28.6, "Bi": 26.3}}, "ground_state": {"method": "r²SCAN+rVV10", "program": "our DFT code", "energy_above_hull_meV_per_atom": 109, "magnetic_order": "none"}, "run_times": {"this_property": ["Our DFT code, r²SCAN+rVV10 single point with Bader charges (10 atoms, 384 k-points): 36 s on 4 vCPUs (AMD EPYC)."]}}